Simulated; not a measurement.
{"formula": "HoGa6", "space_group": "P4/nbm", "property": "Bader charges", "method": {"name": "r²SCAN, with Bader's analysis of the density", "program": "our DFT code", "known_error": "In our tests on ten compounds of lanthanides with 4f in the core, our DFT code's charge on the lanthanide was 0.03 to 0.08 e higher than VASP's, and no other element's differed by more."}, "notes": ["Sites are numbered by element in the order of the structure's list, and are given only where an element's atoms differ by 0.05 e or more.", "A Bader charge is not an oxidation state: in a salt it's usually smaller, and in an alloy it also counts how the atoms share the space.", "Our own script averages the atoms' charges, and gives any maximum of the density on a bond between two like atoms of a non-metal or metalloid to those atoms.", "Electrons between the atoms, as in an electride, count as an atom's unless the density has a maximum there.", "The remaining notes are on the crystal's structure and ground state.", "Ho is calculated as trivalent, with its 4f electrons held in the core, so their moment and levels are left out. Its PAW file is pslibrary's, regenerated with an added f projector that was set by agreement with VASP."], "structure": {"origin_choice": 2, "cell": {"a": 5.908, "c": 7.48}, "sites": [["Ho", "2c", 0.75, 0.25, 0], ["Ga", "4g", 0.25, 0.25, 0.1615], ["Ga", "8m", 0.0676, 0.9324, 0.3506]], "relaxed_in": "r²SCAN", "starting_structure": "a calculated one from the Materials Project"}, "values": {"mean_charges_e": {"Ho": 1.51, "Ga": -0.25}, "charges_of_unlike_sites_e": {"Ga1": -0.56, "Ga2": -0.1}, "mean_basin_volumes_Å3": {"Ho": 17.6, "Ga": 18.8}}, "ground_state": {"method": "r²SCAN", "program": "our DFT code", "energy_above_hull_meV_per_atom": 0, "magnetic_order_without_4f_moments": "none"}, "run_times": {"this_property": ["Our DFT code, r²SCAN single point with Bader charges (14 atoms, 360 k-points): 52 s on 4 vCPUs (AMD EPYC)."]}}